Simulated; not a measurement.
{"material": "amorphous Sb₄₄Te₅₆", "family": "selector and phase-change alloys", "design": {"base": "Sb", "second": "Te", "second_percent": 56, "third": null, "third_percent": 0, "fourth": null, "fourth_percent": 0}, "nominal_atomic_percent": {"Sb": 44.0, "Te": 56.0}, "method": "One cell of this glass, which learned potentials quenched from the melt and DFT then relaxed. One cell's values scatter about the glass's. The melts were cooled under a load, which was chosen to bring six trial glasses near their measured densities. So fast a quench leaves more disorder than a real glass has, and the composition may really crystallise or unmix. VASP then calculated the cells in r²SCAN+rVV10 at one k-point, without spin. A learned potential proposes how the ions follow a strain or a field, and directions in which it slides are pinned. That can leave one cell's modulus a fifth too high. The moduli are Voigt's averages, an upper bound. Neighbours are counted within 0.4 Å of the sum of their covalent radii but not across four-membered rings, and their means are over the atoms. The mean bond length averages each kind of bond's median. The formation energy is from the elements' crystals and molecules, with no correction. The electrons' responses are plain r²SCAN's. The spectrum is of independent electrons on a finer mesh, with the empty bands raised by HSE06's shift. Tauc's line is fitted where α is 100,000 to 400,000 per cm. The index is at 1550 nm, from that spectrum alone. The index leaves out the defects' absorption, below the Tauc gap or under 0.25 eV in r²SCAN. A nearly gapless cell's index can be a fifth from the others'.", "check_against_measurements": {"summary": "Against measurements on chalcogenide films and glasses, this method's mean error, and its root-mean-square error in a change, were: density 3% low and 4% (32 cases, and 1 with no value); Young's modulus 14% low and 20% (32 cases); index 7% high and 11% (18 cases); dielectric constant κ 4% high and 24% (8 cases, and 2 with no value); Tauc gap 22% low and 29% (27 cases). Over amorphous materials of all sorts, they were 1% high and 2% for 50 bond lengths, and 1% high and 13% for 53 coordination numbers. Between like materials the Tauc gap did no better than predicting no change. There were too few cases to judge dielectric constant κ. No formation energy or thermal conductivity was compared.", "properties": {"density": {"bar": "met", "least_change_taken_as_resolved": "10%"}, "Young's modulus": {"bar": "missed, with an error in a change of 20%, against a bar of 13% and 44% for predicting no change", "least_change_taken_as_resolved": "22%"}, "refractive index": {"bar": "missed, with an error in a change of 11%, against a bar of 3.5% and 22% for predicting no change", "least_change_taken_as_resolved": "13%"}, "mean bond length": {"bar": "missed, with an error in a change of 2.7% among films, against a bar of 2% and 22% for predicting no change", "least_change_taken_as_resolved": "4%"}, "mean coordination number": {"bar": "missed, with an error in a change of 13% (15% among films), against a bar of 10% and 69% for predicting no change", "least_change_taken_as_resolved": "17%"}}, "failed": {"Tauc gap, between like materials": "an error in a change of 29%, against a bar of 9% and 24% for predicting no change"}}, "atoms_in_the_cell": {"Sb": 44, "Te": 56}, "density_g_per_cm3": 5.909, "youngs_modulus_gpa": 20.469, "mean_coordination": 2.52, "mean_bond_length_angstrom": 2.884, "formation_energy_ev_per_atom": 0.012, "bulk_modulus_gpa": 18.243, "shear_modulus_gpa": 7.795, "failures": [], "structure_from_the_learned_potential": {"cubic_cell_side_angstrom": 14.921, "positions_angstrom": {"Sb": [[14.076, 0.821, 1.401], [8.087, 14.186, 4.077], [0.472, 10.193, 6.157], [5.874, 12.417, 6.622], [0.078, 4.776, 6.59], [6.121, 9.461, 14.028], [1.964, 3.464, 14.399], [2.937, 5.66, 12.737], [6.008, 2.903, 4.605], [9.894, 0.442, 6.088], [11.403, 4.021, 8.737], [12.501, 8.471, 0.87], [11.665, 13.841, 12.329], [3.973, 4.352, 9.834], [6.929, 5.401, 0.516], [8.168, 8.202, 3.306], [13.751, 11.727, 12.323], [2.511, 12.037, 5.281], [7.638, 4.239, 9.319], [10.063, 7.701, 14.311], [8.584, 8.345, 10.305], [13.695, 14.437, 7.178], [5.923, 9.949, 8.141], [2.83, 1.083, 6.296], [12.867, 6.364, 11.979], [10.244, 12.373, 8.844], [1.894, 14.422, 14.071], [7.492, 14.361, 12.849], [1.994, 7.901, 14.55], [11.576, 0.27, 9.727], [0.681, 9.324, 2.257], [10.516, 3.019, 12.542], [12.235, 8.596, 5.736], [10.871, 4.527, 4.647], [0.107, 12.296, 8.577], [1.213, 7.725, 9.63], [1.698, 7.976, 4.649], [2.93, 5.626, 2.837], [5.114, 0.483, 9.627], [5.223, 10.705, 2.852], [11.722, 0.418, 3.778], [3.78, 8.351, 10.865], [14.06, 3.351, 2.834], [5.379, 0.365, 1.406]], "Te": [[9.207, 9.876, 7.901], [12.646, 2.82, 6.113], [6.758, 6.915, 12.968], [8.136, 3.064, 14.221], [7.591, 1.943, 2.355], [13.805, 10.891, 3.934], [6.8, 13.045, 0.424], [9.375, 6.018, 2.007], [4.249, 3.8, 1.069], [8.04, 11.471, 5.029], [10.898, 9.102, 11.853], [1.922, 0.561, 1.797], [13.765, 6.63, 4.36], [6.707, 10.489, 10.871], [7.861, 7.129, 5.953], [10.694, 0.609, 14.33], [11.558, 12.74, 6.179], [12.745, 10.835, 9.409], [0.595, 14.285, 4.945], [6.102, 3.331, 11.51], [4.855, 13.976, 3.893], [0.23, 5.358, 1.085], [10.17, 13.519, 2.335], [4.861, 8.191, 1.353], [14.55, 1.118, 13.498], [8.68, 9.969, 0.428], [7.49, 14.113, 8.155], [12.24, 4.742, 14.196], [2.804, 10.072, 12.941], [1.839, 3.524, 4.375], [14.682, 12.076, 0.131], [8.593, 3.219, 5.917], [2.446, 6.364, 7.514], [9.044, 1.313, 10.308], [5.992, 6.547, 8.995], [4.422, 9.264, 5.148], [9.774, 5.411, 10.868], [2.49, 11.554, 2.367], [5.125, 13.282, 11.667], [9.304, 12.273, 11.977], [0.485, 13.669, 11.065], [11.057, 2.756, 2.255], [14.256, 8.454, 13.352], [4.99, 2.852, 7.55], [5.511, 5.655, 4.256], [0.62, 5.276, 11.133], [12.034, 11.215, 0.349], [13.074, 2.573, 10.536], [10.422, 6.634, 6.953], [3.238, 13.822, 8.122], [3.167, 10.366, 8.939], [10.703, 9.437, 3.495], [13.205, 6.2, 8.543], [2.491, 1.819, 10.704], [3.891, 1.394, 13.226], [0.894, 2.174, 8.08]]}}, "structure_relaxed_by_dft": {"cubic_cell_side_angstrom": 15.202, "positions_angstrom": {"Sb": [[14.161, 1.325, 1.484], [8.663, 14.276, 3.756], [0.633, 10.394, 6.404], [6.118, 12.803, 6.711], [15.188, 5.001, 6.901], [6.334, 9.314, 14.295], [1.789, 3.711, 14.749], [2.986, 5.844, 13.128], [6.059, 2.866, 4.637], [10.055, 0.121, 6.13], [11.614, 3.999, 8.984], [12.769, 8.52, 0.756], [11.806, 14.078, 12.752], [4.059, 4.49, 9.949], [6.962, 5.331, 0.354], [8.304, 8.159, 3.351], [13.944, 11.987, 12.73], [2.509, 12.306, 5.303], [7.837, 4.266, 9.455], [10.271, 7.668, 14.6], [8.859, 8.546, 10.336], [14.018, 14.775, 7.351], [6.13, 10.236, 8.195], [2.812, 1.071, 6.469], [13.044, 6.656, 12.154], [10.777, 12.479, 9.048], [1.813, 14.837, 14.509], [7.675, 14.691, 12.943], [2.249, 8.129, 14.886], [12.141, 0.2, 10.177], [0.653, 9.564, 2.476], [10.7, 3.053, 12.766], [12.319, 8.779, 5.962], [10.719, 4.431, 4.744], [0.171, 12.636, 8.781], [1.155, 7.906, 9.915], [1.867, 8.255, 4.809], [2.941, 5.652, 2.938], [5.091, 0.62, 9.859], [5.579, 11.414, 3.035], [12.357, 0.601, 3.816], [3.776, 8.598, 11.019], [14.217, 3.813, 3.044], [5.474, 0.284, 1.237]], "Te": [[9.566, 10.119, 8.007], [12.78, 3.049, 6.136], [7.172, 6.878, 13.132], [8.324, 3.041, 14.389], [7.443, 2.112, 2.241], [14.042, 10.974, 4.254], [7.178, 13.449, 0.304], [9.383, 5.978, 1.852], [4.061, 3.706, 1.218], [8.066, 11.647, 4.803], [11.073, 9.158, 12.053], [1.648, 0.625, 1.945], [14.304, 6.954, 4.801], [6.928, 10.56, 10.988], [8.042, 7.208, 6.026], [10.866, 0.707, 14.646], [11.799, 12.913, 6.397], [13.211, 10.942, 9.562], [0.471, 14.487, 5.046], [6.167, 3.216, 11.494], [5.017, 14.205, 3.79], [0.251, 5.636, 1.18], [11.117, 13.6, 2.546], [4.85, 8.057, 1.173], [14.837, 1.109, 13.603], [8.75, 9.948, 0.487], [7.985, 14.433, 8.094], [12.313, 5.041, 14.39], [2.82, 10.266, 13.102], [1.602, 3.703, 4.571], [14.468, 12.491, 0.339], [8.574, 2.974, 6.036], [2.381, 6.558, 7.771], [9.581, 1.334, 10.335], [6.088, 6.477, 9.154], [4.607, 9.819, 5.171], [9.94, 5.438, 11.007], [2.398, 11.795, 2.457], [5.306, 13.661, 11.761], [9.452, 12.557, 12.245], [0.198, 14.031, 11.305], [11.178, 2.756, 2.352], [14.535, 8.611, 13.628], [4.79, 2.986, 7.605], [5.523, 5.601, 4.321], [0.714, 5.53, 11.465], [12.002, 11.175, 0.199], [13.449, 2.686, 10.774], [10.573, 6.646, 7.066], [3.435, 14.051, 8.187], [3.41, 10.629, 9.066], [10.886, 9.298, 3.57], [13.305, 6.314, 8.841], [2.6, 1.753, 10.996], [3.837, 1.557, 13.598], [0.834, 1.987, 8.266]]}}, "run_times": ["melt and quench on a learned NEP in LAMMPS, and an anneal on PET-MAD-S 1.6, 6 runs (100 atoms): 872 to 1,255 s each on 4 vCPUs (AMD EPYC, Intel Xeon).", "r²SCAN+rVV10 relaxation in VASP, 6 runs (100 atoms): 912 to 1,664 s each on 16 vCPUs (AMD EPYC, Intel Xeon).", "r²SCAN response to a field in VASP (100 atoms): 2,265 s on 16 vCPUs (Intel Xeon).", "r²SCAN+rVV10 force constants in VASP (100 atoms): 594 s on 16 vCPUs (Intel Xeon).", "r²SCAN+rVV10 elastic constants in VASP, 6 runs (100 atoms): 892 to 1,407 s each on 16 vCPUs (AMD EPYC, Intel Xeon).", "HSE06 levels in VASP, 4 runs (100 atoms): 155 to 217 s each on 16 vCPUs (AMD EPYC, Intel Xeon).", "r²SCAN optical spectrum in VASP, 4 runs (100 atoms): 414 to 1,736 s each on 16 vCPUs (AMD EPYC, Intel Xeon).", "r²SCAN response to a field in VASP, with no result, 3 runs: 61 to 6,497 s each on 16 vCPUs (AMD EPYC, Intel Xeon)."]}